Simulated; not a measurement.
{"material": "amorphous SiO₂/largely crystalline HfO₂ with an oxide layer of 75% Ti and 25% Dy", "family": "dipole layers between amorphous silica and largely crystalline hafnia", "design": {"dopant": "Dy", "codopant": "Ti", "share": 75}, "added_cations_1e14_per_cm2": {"Dy": 1.81, "Ti": 5.44}, "method": "Learned potentials made this structure. NEP89 quenched the two films, and PET-MAD relaxed them, and then, with every mass set to 25 u, melted the middle of the stack at 5000 K, held it at 3200 K for 4.5 ps, cooled it to 1400 K in 9 ps and then to 100 K, and relaxed it. r²SCAN in our DFT code at 500 eV (PAW, Γ point, dipole correction) then relaxed it for up to 12 steps, towards 0.12 eV/Å. Atoms tagged 0 stayed where the potentials put them, and those tagged 2 moved as one body. The undoped stacks' and crystalline oxides' values were calculated beforehand in our DFT code, with the same PAW files. A threshold shift is the vacuum step of a blank, which is the same stack with a layer of HfO₂, less this stack's. The learned potential is poor for open 4f shells, so it melted Y in place of Dy, and only the DFT relaxation tells the two apart. There Dy is trivalent, with its 4f electrons held in the core, so their levels are left out of the gap.", "check_against_measurements": "This method missed its check: for six elements, differences between mean shifts were 0.32 V off, where 0.25 was allowed and predicting no change gives 0.44. That supports a large change's direction, and not its size. The other quantities are unchecked. Measured with Dy alone, in other stacks: about −0.25 V from a 1 nm cap, of which an unknown share reached the interface (Van Elshocht et al., Journal of Vacuum Science and Technology B 27, 209, 2009). Measured with Ti alone, in other stacks: about +0.25 V for 1 nm of its oxide (Maeng et al., Applied Physics Letters 96, 082905, 2010).", "limits": "There is no silicon channel, gate metal or fixed charge, and the layer was put at the interface by hand. The potentials have no explicit long-range electrostatics. PET-MAD's energies favour large dipoles more than r²SCAN's do, so it probably exaggerates differences between layers. The slab's free faces can set its gap. The melt's height is fixed by an assumed volume for each oxide, which the added thickness mostly repeats.", "note": "This is one small glass. Its step scatters from glass to glass by 0.6 to 1.2 V, depending on the layer, so only the mean of many is a prediction. A state's shares are as our DFT code divides it among the atoms, and another division would give other shares.", "caution": "Some of these results are doubtful; see the notes after them.", "zero_of_the_shifts": "The blank only adds HfO₂ to HfO₂, which should shift nothing, yet its vacuum step lies 0.26 ± 0.05 V from that of the stack with no layer, for an unknown cause. So the zero of these shifts is unsure by about that much, and those from the blank were mostly more negative than the measured ones. This layer's mean shift is negative from the blank and positive from the stack with no layer, so the calculation doesn't show which way it moves a threshold.", "threshold_shift_of_all_cells_V": {"mean": -0.011, "standard_error": 0.064, "cells": 127, "mean_from_the_stack_with_no_layer": 0.257}, "r2SCAN": {"vacuum_step_hafnia_less_silica_eV": -1.103, "slab_gap_eV": 3.079, "highest_filled_state_shares": {"O": 0.94, "Si": 0.0, "Hf": 0.03, "Ti": 0.02, "Dy": 0.0}, "lowest_empty_state_shares": {"O": 0.2, "Si": 0.0, "Hf": 0.04, "Ti": 0.76, "Dy": 0.0}, "threshold_shift_V": -0.447, "largest_force_left_eV_per_angstrom": 0.114, "dopants": {"Dy": {"effective_coordination_number": 4.79, "oxygen_bond_angstrom": 2.237, "share_of_its_oxygens_on_Si": 0.64, "share_of_its_oxygens_on_Hf": 0.36}, "Ti": {"effective_coordination_number": 4.52, "oxygen_bond_angstrom": 1.88, "share_of_its_oxygens_on_Si": 0.33, "share_of_its_oxygens_on_Hf": 0.58}}, "Si_O_Si_bridges": 42, "oxygens_on_one_Si": 12, "O_O_bonds": 0}, "structure_from_the_learned_potentials": {"cell_angstrom": [10.5, 10.5, 29.0], "elements": "O O Si O O O O O O O Si O O O Si Si O O Si Si O O Si Si O O Si O Si Si O Si Si Si Si Si O Si Si O Si O Si O O O O O Si O O O O O O Si O O O O O O O Si O O Si O O O O O Hf O O Hf O O O O O Hf Hf Hf O Hf O O O O Hf O O O Hf O O Hf Hf O O O O O O O Hf O O O Hf Hf Hf O O O O O O O O Hf O O O Hf Hf Hf O Hf O Hf O O Hf O O O O Hf Hf Hf O O O Ti O O O O O O O O Ti Dy Dy Ti O Ti Ti O O Ti O O O", "tags": "01011101001011010000100101111100011100000000010100001111011111011111100021121221221111222221221111221121121221112112212122112112122221121122122111111111111111111111111", "positions_angstrom": [[8.918, 8.432, 8.336], [1.185, 8.9, 12.758], [9.775, 1.052, 7.102], [8.044, 10.229, 9.919], [7.362, 7.961, 10.801], [5.777, 0.335, 11.049], [4.837, 8.443, 7.934], [8.678, 6.646, 12.481], [6.283, 1.078, 8.55], [0.777, 1.049, 6.515], [8.406, 4.988, 14.976], [5.702, 6.305, 5.505], [0.572, 0.349, 11.078], [4.832, 6.555, 9.885], [7.134, 6.383, 6.378], [10.489, 9.585, 11.949], [3.78, 4.45, 5.25], [2.109, 9.531, 5.39], [1.842, 8.138, 6.231], [5.511, 2.351, 7.904], [6.746, 7.821, 13.786], [2.535, 3.349, 7.204], [4.111, 5.93, 5.901], [8.761, 3.315, 10.324], [6.579, 3.515, 7.681], [9.91, 8.584, 10.786], [0.462, 1.422, 9.904], [3.294, 5.621, 11.781], [7.193, 7.287, 12.304], [8.561, 8.71, 9.917], [4.159, 5.885, 7.525], [8.142, 3.76, 7.403], [2.794, 3.078, 8.773], [8.544, 0.292, 14.212], [1.986, 4.695, 11.35], [9.582, 5.314, 12.378], [8.94, 2.442, 6.803], [2.239, 0.499, 6.088], [9.228, 8.556, 6.745], [8.087, 7.658, 5.976], [5.133, 6.892, 8.368], [8.111, 5.044, 6.378], [3.501, 2.99, 5.94], [4.367, 2.756, 8.973], [4.866, 2.257, 6.43], [10.239, 2.736, 10.521], [2.849, 6.98, 5.582], [5.41, 4.077, 11.086], [3.508, 9.333, 8.263], [3.264, 0.193, 7.369], [6.653, 6.576, 7.92], [2.259, 8.384, 7.8], [5.83, 6.323, 12.196], [0.518, 5.428, 11.621], [1.94, 3.422, 12.329], [4.219, 10.344, 11.152], [0.204, 7.961, 6.288], [2.3, 4.296, 9.777], [7.566, 2.205, 10.578], [10.226, 2.546, 18.223], [4.031, 9.168, 12.223], [0.002, 7.708, 18.251], [8.663, 4.085, 8.914], [6.906, 0.806, 10.011], [3.598, 9.784, 9.777], [8.537, 4.295, 11.59], [4.821, 5.532, 11.136], [1.876, 1.819, 9.252], [10.441, 5.389, 18.283], [9.102, 10.183, 6.493], [2.8, 1.732, 5.157], [9.939, 0.973, 8.722], [10.365, 8.082, 23.416], [5.124, 10.356, 20.177], [5.268, 2.15, 16.5], [6.864, 2.834, 23.419], [3.095, 5.135, 18.334], [1.618, 4.127, 23.79], [3.365, 1.358, 22.029], [3.827, 10.13, 17.932], [10.363, 9.333, 21.833], [3.365, 2.832, 23.416], [1.419, 1.413, 18.499], [10.477, 9.142, 19.712], [3.239, 7.618, 14.528], [6.372, 3.762, 16.444], [8.615, 1.688, 23.843], [3.365, 6.609, 22.031], [6.866, 6.608, 22.03], [8.613, 9.377, 23.791], [8.615, 5.496, 22.318], [8.631, 10.466, 20.202], [10.366, 6.611, 22.027], [1.614, 1.686, 23.841], [8.633, 1.312, 18.645], [9.625, 4.776, 13.909], [1.724, 7.905, 19.995], [3.367, 3.72, 19.77], [3.365, 8.083, 23.418], [5.114, 1.686, 23.842], [1.736, 10.444, 20.033], [8.322, 6.526, 15.533], [10.364, 1.36, 22.03], [8.393, 3.935, 16.172], [1.635, 9.315, 15.803], [5.115, 6.936, 23.843], [4.837, 6.198, 18.129], [6.864, 9.332, 21.834], [10.364, 4.084, 21.836], [5.231, 2.706, 19.852], [6.923, 9.093, 19.621], [5.185, 1.311, 18.274], [6.866, 8.081, 23.417], [3.11, 7.568, 17.942], [7.516, 1.393, 13.687], [5.11, 4.127, 23.791], [8.611, 4.128, 23.792], [4.921, 5.204, 16.27], [6.865, 1.359, 22.031], [1.497, 2.816, 20.015], [8.617, 6.936, 23.843], [5.115, 0.246, 22.318], [8.701, 7.931, 19.998], [1.527, 5.317, 20.239], [3.364, 4.083, 21.833], [10.286, 3.938, 19.715], [6.87, 3.935, 19.731], [1.613, 0.247, 22.315], [5.047, 5.238, 20.094], [5.114, 5.497, 22.318], [5.114, 9.377, 23.791], [8.613, 0.248, 22.318], [6.864, 4.082, 21.835], [1.93, 0.776, 13.81], [3.506, 9.043, 19.651], [1.613, 9.377, 23.789], [6.932, 0.039, 18.241], [8.58, 5.326, 20.066], [3.365, 9.331, 21.833], [10.365, 2.832, 23.419], [3.579, 8.919, 16.289], [1.614, 5.497, 22.318], [1.613, 6.936, 23.843], [8.578, 2.731, 20.117], [5.464, 7.795, 16.236], [7.327, 8.08, 15.812], [3.995, 10.076, 14.797], [4.456, 2.854, 13.66], [6.864, 4.603, 14.345], [7.078, 2.598, 18.122], [7.678, 7.871, 17.749], [3.316, 2.15, 18.491], [5.266, 7.887, 19.366], [1.675, 1.562, 16.532], [1.56, 6.462, 18.762], [6.401, 2.967, 12.73], [5.01, 6.388, 14.416], [2.838, 9.197, 13.617], [6.665, 5.149, 18.085], [0.995, 0.471, 15.369], [8.927, 6.718, 18.606], [3.465, 1.195, 11.566], [7.887, 9.675, 15.272], [2.985, 2.118, 13.033], [9.737, 0.892, 15.136], [9.253, 10.014, 12.927], [10.295, 0.025, 18.258]]}, "structure_after_r2SCAN": {"cell_angstrom": [10.5, 10.5, 29.0], "elements": "O O Si O O O O O O O Si O O O Si Si O O Si Si O O Si Si O O Si O Si Si O Si Si Si Si Si O Si Si O Si O Si O O O O O Si O O O O O O Si O O O O O O O Si O O Si O O O O O Hf O O Hf O O O O O Hf Hf Hf O Hf O O O O Hf O O O Hf O O Hf Hf O O O O O O O Hf O O O Hf Hf Hf O O O O O O O O Hf O O O Hf Hf Hf O Hf O Hf O O Hf O O O O Hf Hf Hf O O O Ti O O O O O O O O Ti Dy Dy Ti O Ti Ti O O Ti O O O", "tags": "01011101001011010000100101111100011100000000010100001111011111011111100021121221221111222221221111221121121221112112212122112112122221121122122111111111111111111111111", "positions_angstrom": [[8.918, 8.432, 8.336], [1.272, 8.946, 12.784], [9.775, 1.052, 7.102], [8.107, 10.282, 9.923], [7.409, 8.004, 10.754], [5.822, 0.263, 11.017], [4.837, 8.443, 7.934], [8.764, 6.679, 12.387], [6.283, 1.078, 8.55], [0.777, 1.049, 6.515], [8.732, 5.21, 14.9], [5.702, 6.305, 5.505], [0.708, 0.338, 11.026], [4.866, 6.609, 9.897], [7.134, 6.383, 6.378], [10.6, 9.626, 11.93], [3.78, 4.45, 5.25], [2.109, 9.531, 5.39], [1.842, 8.138, 6.231], [5.511, 2.351, 7.904], [6.919, 7.973, 13.716], [2.535, 3.349, 7.204], [4.111, 5.93, 5.901], [8.786, 3.316, 10.323], [6.579, 3.515, 7.681], [9.961, 8.63, 10.79], [0.482, 1.421, 9.885], [3.373, 5.661, 11.769], [7.291, 7.351, 12.256], [8.615, 8.762, 9.908], [4.159, 5.885, 7.525], [8.142, 3.76, 7.403], [2.794, 3.078, 8.773], [8.771, 0.499, 14.151], [2.079, 4.737, 11.318], [9.704, 5.376, 12.28], [8.94, 2.442, 6.803], [2.239, 0.499, 6.088], [9.228, 8.556, 6.745], [8.087, 7.658, 5.976], [5.133, 6.892, 8.368], [8.111, 5.044, 6.378], [3.501, 2.99, 5.94], [4.367, 2.756, 8.973], [4.866, 2.257, 6.43], [10.252, 2.712, 10.534], [2.849, 6.98, 5.582], [5.533, 4.158, 11.07], [3.508, 9.333, 8.263], [3.264, 0.193, 7.369], [6.653, 6.576, 7.92], [2.259, 8.384, 7.8], [5.908, 6.402, 12.212], [0.613, 5.487, 11.486], [2.035, 3.477, 12.316], [4.251, 10.359, 11.134], [0.204, 7.961, 6.288], [2.349, 4.317, 9.754], [7.57, 2.235, 10.581], [10.69, 3.062, 18.15], [4.032, 9.19, 12.213], [0.464, 8.247, 18.199], [8.663, 4.085, 8.914], [6.928, 0.822, 10.01], [3.583, 9.802, 9.774], [8.627, 4.316, 11.589], [4.907, 5.592, 11.146], [1.881, 1.829, 9.227], [10.904, 5.914, 18.21], [9.102, 10.183, 6.493], [2.8, 1.732, 5.157], [9.939, 0.973, 8.722], [10.827, 8.633, 23.339], [5.571, 10.878, 20.097], [5.716, 2.472, 16.432], [7.326, 3.385, 23.341], [3.531, 5.66, 18.269], [2.079, 4.678, 23.713], [3.826, 1.91, 21.952], [4.24, 10.626, 17.859], [10.825, 9.884, 21.755], [3.827, 3.384, 23.339], [1.891, 1.941, 18.391], [10.928, 9.696, 19.634], [3.449, 7.906, 14.662], [6.729, 4.125, 16.41], [9.077, 2.239, 23.766], [3.826, 7.16, 21.954], [7.328, 7.16, 21.953], [9.075, 9.928, 23.713], [9.077, 6.047, 22.24], [9.119, 11.02, 20.123], [10.828, 7.162, 21.95], [2.076, 2.237, 23.764], [9.084, 1.832, 18.562], [9.905, 4.918, 13.815], [2.162, 8.438, 19.966], [3.81, 4.248, 19.702], [3.827, 8.634, 23.34], [5.576, 2.238, 23.765], [2.188, 10.983, 19.936], [8.655, 6.773, 15.374], [10.826, 1.911, 21.953], [8.765, 4.227, 16.149], [1.982, 9.657, 15.847], [5.577, 7.488, 23.765], [5.283, 6.687, 18.042], [7.326, 9.883, 21.757], [10.826, 4.635, 21.759], [5.645, 3.216, 19.831], [7.359, 9.596, 19.577], [5.617, 1.768, 18.275], [7.328, 8.632, 23.34], [3.534, 8.085, 17.928], [7.752, 1.591, 13.61], [5.572, 4.678, 23.714], [9.073, 4.68, 23.715], [5.263, 5.542, 16.23], [7.327, 1.91, 21.953], [1.955, 3.336, 19.932], [9.079, 7.487, 23.766], [5.576, 0.797, 22.24], [9.146, 8.494, 19.91], [1.984, 5.842, 20.169], [3.826, 4.634, 21.755], [10.747, 4.458, 19.636], [7.293, 4.431, 19.672], [2.075, 0.798, 22.238], [5.501, 5.768, 20.03], [5.576, 6.048, 22.241], [5.576, 9.928, 23.714], [9.075, 0.799, 22.24], [7.326, 4.633, 21.757], [2.027, 0.868, 13.782], [3.946, 9.54, 19.587], [2.075, 9.928, 23.711], [7.401, 0.483, 18.177], [9.023, 5.864, 19.979], [3.827, 9.882, 21.756], [10.827, 3.384, 23.341], [3.975, 9.391, 16.23], [2.076, 6.048, 22.241], [2.075, 7.487, 23.765], [9.038, 3.271, 20.024], [5.777, 8.114, 16.215], [7.638, 8.283, 15.73], [4.234, 10.378, 14.61], [4.595, 2.991, 13.606], [7.174, 4.796, 14.323], [7.451, 3.027, 18.119], [8.087, 8.184, 17.633], [3.77, 2.704, 18.372], [5.718, 8.408, 19.284], [2.036, 1.965, 16.397], [2.013, 7.008, 18.71], [6.574, 3.166, 12.773], [5.169, 6.672, 14.41], [2.902, 9.368, 13.651], [7.034, 5.558, 17.995], [1.218, 0.763, 15.433], [9.406, 7.234, 18.562], [3.569, 1.248, 11.559], [8.094, 9.889, 15.188], [3.137, 2.209, 13.021], [9.94, 1.104, 15.104], [9.406, 10.149, 12.894], [10.753, 0.534, 18.131]]}, "notes_on_the_results": {"known_limit": "Where our DFT code holds a lanthanide's 4f shell in the core, it uses pslibrary's PAW files with an added f projector. That projector was set by agreement with VASP, so a repeat in VASP isn't wholly independent. "}, "run_times": ["melt and quench of 2 cells with the learned potential PET-MAD, 64 runs (167 atoms): 2,048 to 5,146 s each on 4 vCPUs (AMD EPYC, Intel Xeon).", "r²SCAN relaxation in our DFT code, 127 runs (167 atoms): 100 to 1,174 s each on 16 vCPUs (AMD EPYC, Intel Xeon).", "HSE06 single point in our DFT code, 4 runs (167 atoms): 507 to 1,115 s each on 16 vCPUs (AMD EPYC, Intel Xeon)."]}